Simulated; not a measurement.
{"what": "Modifying a surface, as before an etch: added O, on bare NiSi(010), in the setting Pnma, whose b is the shortest axis", "coverage": "12 O atoms in the cell, which is 10.6 per nm², or 3 for each (1×1) cell of the unreconstructed face", "series": "The coverage changes, through 1, 4, 8, 12, 16, 24 and 32 in the cell.", "method": "Plane-wave PAW DFT in our DFT code, with a smooth cutoff centred on 570 eV, a shifted 3×3 mesh, a dipole correction, and Gaussian smearing of 0.2 eV, extrapolated to zero. Slabs and gases were relaxed in r²SCAN+rVV10. RPBE and rev-vdW-DF2 are single points on the r²SCAN+rVV10 structures and lattice, and of those only rev-vdW-DF2 has dispersion. The cell keeps the untreated lattice, so a modified layer can be strained. Energies have no zero-point, thermal or spin–orbit terms, and none is a barrier. Each slab's energy had a search for lower electronic states, spin-polarised ones included. Each gas is the lowest of a few shapes, in each functional's own lowest spin, which needn't be the measured ground state.", "starting_surface": "Ni₄₀Si₄₀, over 112.9 Å². The slab was cut from the bulk crystal, with 5 atomic layers. The lowest 2 are held at the bulk's places. This five-layer slab takes a (1×2) distortion of up to 0.5 Å, which is calculated and not a measured one, and an adsorbate can change it.", "search": "Basin hopping with short anneals, on the learned potentials PET-MAD-XS and PET-MAD-S (1.6), which have no spin, tried 11,474 structures, with the added atoms on the surface, in its bonds and beneath it. From the lowest, 400 more were tried on another learned potential. The lowest structures at a neighbouring coverage (after a further search) and with other added elements were also tried here, first on a learned potential. The surface's own atoms could move, but none was added or lost. A structure didn't count if a molecule had come off, if two like added atoms had bonded, if one lay among the held atoms, or if it stood over 6 Å above the starting top. DFT calculated 20 of them and relaxed 9, with PET-MAD-S choosing the optimiser's steps. DFT ranked them without spin, apart from the few that had a search for lower states, and then tried 19 of the others again with spin. The lowest in this cell needn't be the real surface's form, nor one that it can reach.", "known_errors": "This surface's values haven't been checked against measurements. On elemental metals, r²SCAN+rVV10 overbound 14 measured adatoms by a mean 12% of their bonds (0.41 eV), and RPBE erred by 5%. Against nine measured enthalpies of reactions among main-group gases, the bare electronic energies were off by a mean 2% (0.16 eV) in r²SCAN+rVV10, 8% in RPBE, 5% in rev-vdW-DF2 and 2% in HSE06. Against four of tungsten's fluorides, which also lack spin–orbit coupling, r²SCAN+rVV10 overbound by a mean 7% (0.9 eV). Removal energies haven't been checked against measurements, and aren't etch rates. They can jump by several eV between coverages, with how well the hole heals. Of about 1,600 whose remaining atoms another calculation also reached, a fifth were over 10% lower with the rest in its lowest known form. RPBE's removal energies can be far below the others'. In one test each on Si, TiN and HfO₂, relaxing the slabs in RPBE at its own volume raised them by 1, 5 and 19% (up to 0.65 eV), which closed under a fifth of that difference. A second search, twice as hard and from another seed, ended over 0.05 eV a cell above or below the first in 3 of 78 plain overlayers, and in 33 of 76 rebuilt layers. Those 33 differed by a median 3% of the mean reaction energy (0.04 eV), and four by over 10%. On the same structures and one k-point, VASP differed from our DFT code by a mean 0.7% in both 173 reaction energies (0.01 eV) and 100 removal energies (0.03 eV). Lower structures can still have been missed. A rebuilt layer's shift of levels depends on the structure that its search ended in, which all the methods share. In 76 such layers a second search moved it by a mean 22% (0.24 eV) in r²SCAN+rVV10, and by up to 2 eV, with a change of sign. It moved 78 plain overlayers' shifts by a mean 4%, and seven of those by 0.05 to 0.5 eV.", "lowest_structure_in_r²SCAN+rVV10": "Back bonds broken in the cell: 35. Added atoms that lie beneath a neighbour: 0. Atoms other than H, N, O, S and halogens that lie over 1.2 Å from the starting places that they best match: 11 Ni (up to 2.4 Å) and 9 Si (up to 3.9 Å; 2 lifted by over 1.5 Å, and at most 2.2). With so many moved, another matching of the atoms could give far fewer broken and new bonds. New bonds among the surface's own atoms: 23 Ni–Ni, 15 Ni–Si and 1 Si–Si.", "reaction_energies_eV (negative is downhill)": [{"reaction": "1/2 O₂(g) → O(surface)", "mean_from_the_starting_surface": {"r²SCAN+rVV10": -4.09, "RPBE": -3.46, "rev-vdW-DF2": -3.89}, "methods_on_its_sign": "they agree", "mean_from_8_to_12_in_the_cell": {"r²SCAN+rVV10": -4.2, "RPBE": -3.73, "rev-vdW-DF2": -4.14}}, {"reaction": "O(g) → O(surface)", "mean_from_the_starting_surface": {"r²SCAN+rVV10": -6.93, "RPBE": -6.35, "rev-vdW-DF2": -6.97}, "methods_on_its_sign": "they agree"}, {"reaction": "H₂O(g) → O(surface) + H₂(g)", "mean_from_the_starting_surface": {"r²SCAN+rVV10": -1.61, "RPBE": -1.1, "rev-vdW-DF2": -1.46}, "methods_on_its_sign": "they agree"}], "taking_off_an_atom": {"about": "The energy to take one atom of the surface into the gas, alone or with ligands from within 5 Å. PET-MAD-S ranked up to 12 unlike atoms that have enough within that reach, mostly with only their own and the nearest others, and DFT relaxed what the easiest of those left behind. That had no further search, so each value is an upper bound on its reaction's energy in this cell. A lone atom was taken from a modified site. Bonds and moves are net changes, since a like atom can drop into the hole. Only these products were tried.", "from_this_surface": [{"leaves_as": "NiO(g)", "its_unpaired_electrons_in_r²SCAN+rVV10": 2, "energy_eV": {"r²SCAN+rVV10": 8.62, "RPBE": 6.98, "rev-vdW-DF2": 7.98}, "methods_on_the_sign": "they agree", "bonds_cut": {"Ni–Ni": 3, "Ni–Si": 4, "Si–O": 2}, "net_bonds_gained_by_the_rest": {"Ni–Si": 1, "Si–Si": 1}, "its_ligands": "It had none of its 1 ligand, and took 1 from other atoms.", "atoms_tried": 12, "largest_move_of_the_rest_Å": 0.61}, {"leaves_as": "SiO(g)", "its_unpaired_electrons_in_r²SCAN+rVV10": 0, "energy_eV": {"r²SCAN+rVV10": 4.78, "RPBE": 3.45, "rev-vdW-DF2": 4.1}, "methods_on_the_sign": "they agree", "bonds_cut": {"Ni–Si": 3, "Si–Si": 1, "Si–O": 1}, "net_bonds_gained_by_the_rest": {"Ni–Si": 3, "Ni–Ni": 1}, "its_ligands": "It had 1 of its 1 ligand already.", "atoms_tried": 12, "largest_move_of_the_rest_Å": 0.59}], "from_the_starting_surface": [{"leaves_as": "Ni(g)", "its_unpaired_electrons_in_r²SCAN+rVV10": 2, "energy_eV": {"r²SCAN+rVV10": 5.79, "RPBE": 5.2, "rev-vdW-DF2": 5.89}, "methods_on_the_sign": "they agree", "bonds_cut": {"Ni–Si": 4}, "atoms_tried": 3, "largest_move_of_the_rest_Å": 0.39, "with_the_rest_in_its_lowest_known_form": {"about": "Another calculation reached a lower structure of the remaining atoms, by taking NiO off the surface with added O (1 in the cell). Getting there from this one may take several hops, which weren't calculated.", "energy_eV": {"r²SCAN+rVV10": 5.63, "RPBE": 5.11, "rev-vdW-DF2": 5.75}}}]}, "the_modified_layer": {"about": "All in r²SCAN+rVV10, as means over each group. For the surface's own atoms, two numbers are the values before and after the modification. Bonds are judged by distance. A back bond joins two of the starting surface's atoms, other than H and terminal groups, and counts as broken once it's 25% longer or another atom has gone into it. ICOHP (more negative for a stronger covalent bond, and not a bond energy) and the bond order ICOBI come from our DFT code's own, still provisional projection, and compare only between bonds of the same elements. Bader's charges are left out where their basins are in doubt. Löwdin's depend on the projection, and show only trends.", "added_atoms": [{"atoms": "12 O, bonded to 2 Si", "height_over_those_Å": 0.71, "Bader_charge_e": -1.66, "Löwdin_charge_e": -0.77, "O–Si": {"length_Å": 1.636, "range_Å": [1.61, 1.67], "ICOHP_eV": -8.45, "ICOBI": 0.74}}], "lowest_and_highest_added_atom_over_the_starting_top_Å": [1.28, 2.12], "mean_distance_to_the_nearest_like_added_atom_Å": {"O": 2.57}, "the_surface's_atoms": [{"atoms": "1 Si, bonded to 1 O of the added atoms", "rise_Å": 0.32, "Bader_charge_e": [0.28, 1.24], "change_of_Löwdin_charge_e": 0.66, "back_bonds_an_atom": {"before": 5.0, "kept": 3.0, "broken": 2.0, "new": {"Si": 1.0}}, "kept_back_bonds": {"to": "Ni", "length_Å": [2.314, 2.341], "ICOHP_eV": [-2.28, -2.08], "ICOBI": [0.381, 0.322]}}, {"atoms": "1 lifted Si, bonded to 1 O of the added atoms", "rise_Å": 2.04, "Bader_charge_e": [0.79, 1.26], "change_of_Löwdin_charge_e": 0.72, "back_bonds_an_atom": {"before": 6.0, "kept": 3.0, "broken": 3.0, "new": {"Si": 1.0}}, "kept_back_bonds": {"to": "Ni", "length_Å": [2.248, 2.355], "ICOHP_eV": [-1.91, -2.26], "ICOBI": [0.288, 0.368]}}, {"atoms": "1 Si, bonded to 2 O of the added atoms", "rise_Å": 0.5, "Bader_charge_e": [0.27, 2.02], "change_of_Löwdin_charge_e": 1.16, "back_bonds_an_atom": {"before": 5.0, "kept": 3.0, "broken": 2.0}, "kept_back_bonds": {"to": "Ni", "length_Å": [2.356, 2.373], "ICOHP_eV": [-2.05, -2.17], "ICOBI": [0.353, 0.319]}}, {"atoms": "1 lifted Si, bonded to 2 O of the added atoms", "rise_Å": 2.21, "Bader_charge_e": [0.79, 2.06], "change_of_Löwdin_charge_e": 1.19, "back_bonds_an_atom": {"before": 6.0, "kept": 2.0, "broken": 4.0}, "kept_back_bonds": {"to": "Ni", "length_Å": [2.276, 2.276], "ICOHP_eV": [-1.84, -2.89], "ICOBI": [0.258, 0.452]}}, {"atoms": "6 Si, bonded to 3 O of the added atoms", "rise_Å": 1.08, "Bader_charge_e": [0.29, 2.65], "change_of_Löwdin_charge_e": 1.6, "back_bonds_an_atom": {"before": 5.0, "kept": 1.7, "broken": 3.3}, "kept_back_bonds": {"to": "Ni", "length_Å": [2.412, 2.544], "ICOHP_eV": [-1.89, -1.87], "ICOBI": [0.33, 0.28]}}], "broken_back_bonds_in_the_cell": 35}, "levels_eV": {"work_function_before_and_after": {"r²SCAN+rVV10": [4.78, 5.95], "RPBE": [4.55, 5.66], "rev-vdW-DF2": [4.87, 6.01]}, "its_change": {"r²SCAN+rVV10": 1.17, "RPBE": 1.12, "rev-vdW-DF2": 1.14}}, "other_structures": {"others_that_r²SCAN+rVV10_relaxed_to_within_0.01_to_0.2_eV_a_cell": 4}, "structure": {"about": "Relaxed in r²SCAN+rVV10, in Cartesian Å, and without its 32 deepest atoms.", "cell": [[10.179, 0.0, 0.0], [0.0, 11.095, 0.0], [0.0, 0.0, 26.0]], "added": ["O 9.51 0.39 10.73", "O 2.78 9.02 10.46", "O 7.84 9.50 10.44", "O 0.21 8.98 10.32", "O 5.31 9.51 10.32", "O 3.54 0.47 10.29", "O 6.63 7.18 10.16", "O 1.49 6.74 10.13", "O 6.60 4.60 10.08", "O 0.29 2.66 10.01", "O 7.85 2.26 9.91", "O 5.20 2.35 9.90"], "others": ["Si 9.27 10.08 9.94", "Si 3.86 10.03 9.81", "Si 6.62 8.77 9.68", "Si 1.53 8.33 9.65", "Si 9.30 1.57 9.61", "Si 6.56 3.11 9.36", "Si 6.60 5.92 9.12", "Si 4.02 1.53 9.12", "Si 1.64 5.63 8.95", "Si 1.33 3.33 8.94", "Ni 9.46 11.07 7.81", "Si 4.37 8.48 7.62", "Si 8.93 8.93 7.55", "Ni 3.86 10.74 7.52", "Ni 2.68 2.29 7.52", "Ni 2.10 8.89 7.49", "Ni 6.68 8.67 7.41", "Ni 5.21 6.31 7.34", "Si 3.99 4.27 7.32", "Ni 6.40 3.86 7.27", "Ni 0.26 7.19 7.27", "Ni 0.53 4.75 7.25", "Ni 7.74 6.11 7.19", "Si 1.48 0.09 7.18", "Si 6.23 10.88 7.16", "Ni 7.72 1.59 7.16", "Ni 2.68 6.27 7.16", "Ni 0.12 2.15 7.14", "Si 8.65 3.85 7.13", "Ni 5.10 1.81 6.97", "Ni 0.09 9.73 5.72", "Ni 8.56 7.85 5.66", "Ni 3.67 7.81 5.64", "Si 6.37 7.32 5.58", "Si 9.50 5.86 5.54", "Si 9.26 0.76 5.52", "Ni 5.23 9.57 5.50", "Ni 2.42 4.29 5.49", "Ni 7.73 10.20 5.49", "Si 1.45 7.83 5.48", "Si 1.62 2.20 5.35", "Si 4.14 0.56 5.35", "Ni 2.52 10.08 5.32", "Si 6.75 2.38 5.32", "Ni 4.97 3.70 5.25", "Si 4.15 5.74 5.23", "Ni 7.60 4.56 5.18", "Ni 10.12 3.72 5.16"]}, "run_times": ["r²SCAN+rVV10 relaxation of the starting surface in our DFT code, with other functionals' single points (80 atoms): 3,146 s on 16 vCPUs (Intel Xeon).", "r²SCAN+rVV10 relaxations of a gas in our DFT code, with other functionals' single points, 7 runs (1 to 3 atoms): 29 to 1,726 s each on 8 vCPUs (AMD EPYC).", "r²SCAN+rVV10 relaxations with the treatment undone, in our DFT code (80 atoms): 304 s on 32 vCPUs (Intel Xeon).", "r²SCAN+rVV10 relaxations of the surfaces that products leave behind, in our DFT code, with other functionals' single points, 2 runs (79 to 90 atoms): 815 to 1,593 s each on 32 vCPUs (AMD EPYC, Intel Xeon).", "basin hopping on the learned potentials PET-MAD-XS and PET-MAD-S (1.6), 3 runs (92 atoms): 1,382 to 2,151 s each on 16 vCPUs (AMD EPYC).", "random changes to structures, with no calculation, 2 runs: 6 to 7 s each on 4 vCPUs (Intel Xeon).", "relaxations with a learned potential, and not DFT, 3 runs (92 atoms): 2 to 15 s each on one shared H100.", "r²SCAN+rVV10 relaxations of a coverage's candidates in our DFT code, with other functionals' single points, 2 runs (92 atoms): 2,130 to 2,528 s each on 32 vCPUs (AMD EPYC)."]}